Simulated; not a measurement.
{"material": "amorphous Hf₅₆Ta₂₇Al₁₇ oxide", "nominal_atomic_percent": {"Al": 5.57, "Hf": 18.36, "O": 67.21, "Ta": 8.85}, "how_its_cells_were_made": "The learned potential PET-MAD-S 1.6 cooled 6 melts of about 98 atoms (starting temperature 4300 to 4500 K) at 96 to 99 K/ps, with its pressure corrected to DFT's, to 45% of their starting temperature, and then to 300 K in a few ps. VASP, in r²SCAN+rVV10 without spin, then relaxed each glass's atoms and volume at 0 K. Springs kept the hot anions from pairing. So fast a quench leaves more disorder than a real glass has, and the composition may really crystallise or unmix.", "cell": "Number 6 of 6. One cell's values scatter about the glass's.", "atoms_in_the_cell": {"Al": 5, "Hf": 18, "O": 66, "Ta": 9}, "structure": {"method": "A learned potential's quench, last relaxed in r²SCAN+rVV10 by our DFT code.", "cubic_cell_side_angstrom": 10.548, "positions_angstrom": {"Al": [[8.17, 4.21, 10.26], [3.56, 3.11, 3.14], [4.7, 5.78, 3.52], [7.18, 2.3, 8.29], [5.92, 9.61, 1.06]], "Hf": [[2.8, 5.37, 0.4], [3.22, 2.64, 7.73], [1.05, 0.42, 9.57], [10.28, 9.45, 5.15], [10.19, 6.31, 0.19], [2.75, 10.37, 6.35], [4.58, 5.46, 8.35], [0.55, 7.9, 7.91], [7.17, 3.16, 2.7], [8.86, 9.34, 9.96], [5.73, 2.58, 5.79], [9.06, 0.24, 2.26], [7.84, 7.38, 7.47], [2.14, 5.41, 5.37], [3.83, 8.79, 9.5], [4.78, 7.65, 6.01], [0.12, 3.89, 2.49], [0.7, 4.59, 8.14]], "O": [[9.13, 3.66, 3.86], [3.52, 6.22, 6.79], [1.42, 8.82, 6.27], [5.86, 6.83, 7.76], [1.01, 6.35, 9.21], [9.46, 8.14, 6.5], [1.87, 9.06, 9.45], [7.71, 2.72, 6.58], [7.39, 9.27, 8.49], [4.23, 9.42, 5.17], [8.6, 6.22, 4.52], [4.03, 9.11, 7.6], [10.08, 0.08, 0.36], [0.69, 6.08, 6.74], [0.43, 2.2, 8.48], [5.65, 6.64, 4.66], [4.68, 10.46, 0.09], [0.64, 0.73, 6.11], [0.34, 7.86, 3.71], [7.11, 7.35, 2.3], [1.16, 5.23, 3.67], [3.04, 7.11, 4.42], [10.49, 1.83, 2.08], [8.71, 9.17, 3.65], [7.65, 5.9, 0.08], [9.64, 5.77, 2.1], [8.8, 0.22, 5.99], [5.46, 9.78, 2.72], [1.99, 3.78, 6.6], [6.73, 8.66, 6.17], [0.23, 10.47, 3.45], [8.16, 5.49, 7.06], [8.5, 1.14, 8.37], [0.97, 4.51, 0.75], [1.83, 2.7, 3.27], [3.69, 1.23, 2.41], [3.48, 6.87, 9.51], [2.65, 4.36, 8.98], [9.66, 4.65, 9.46], [3.84, 6.44, 2.04], [5.99, 2.23, 1.22], [10.28, 9.8, 8.47], [9.42, 8.08, 1.02], [9.99, 3.58, 6.48], [3.56, 3.59, 1.39], [4.99, 5.22, 10.37], [7.58, 10.1, 0.84], [5.52, 8.06, 0.27], [2.13, 1.1, 0.59], [6.18, 0.57, 5.25], [5.14, 2.34, 3.83], [6.76, 4.03, 4.72], [2.54, 0.76, 8.15], [8.51, 3.53, 1.28], [5.99, 1.16, 7.67], [9.27, 7.46, 9.04], [4.29, 2.46, 9.41], [7.81, 1.37, 3.15], [3.88, 1.62, 6.09], [6.94, 3.59, 9.3], [2.63, 0.38, 4.31], [4.9, 3.78, 7.19], [2.33, 9.32, 2.3], [1.49, 6.91, 1.13], [3.75, 4.48, 4.26], [5.94, 4.97, 2.39]], "Ta": [[8.84, 7.32, 2.99], [6.07, 6.3, 0.97], [7.14, 10.38, 6.84], [2.02, 7.6, 2.83], [4.32, 1.86, 0.57], [9.84, 1.74, 7.01], [4.64, 0.3, 3.95], [1.64, 0.88, 2.55], [8.45, 4.51, 5.46]]}}, "density": {"method": "The volume that VASP's r²SCAN+rVV10 gave after the learned potential's quench.", "known_error": "It was 4% from the measured density (root mean square) in 45 oxide glasses and dense films.", "g_per_cm3": 8.53}, "thermal_conductivity": {"method": "Calculated by the harmonic theory of Allen and Feldman, in r²SCAN+rVV10 without spin, by our plane-wave PAW DFT code. That relaxed the cell's atoms again at its volume, to 0.003 eV/Å, and found its force constants by perturbation theory, at 500 eV and Γ. They were interpolated to 4×4×4 wavevectors, with the long-ranged forces of the Born charges. A mode's diffusivity sums its couplings to the others by the heat flux, and we gave that sum's delta function a Gaussian's standard deviation of 1.2 meV, which is four spacings of the lower half of the modes. The modes have Bose–Einstein statistics, and the structure is frozen at every temperature. Anharmonicity, the long free paths of sound waves, any electrons' heat and a film's interfaces are left out.", "known_error": "It usually reads low, and it failed its check on films. For about 55 bulk oxide glasses at room temperature, it gave a median 0.8 of the measured value, and 0.65 to 1.1 for eight in ten. About a quarter of those were measured as diffusivities, which we multiplied by our own heat capacities. For 19 oxide and nitride films the median was 0.8 too, but that range was 0.5 to 1.6, and it predicted the changes between one laboratory's films no better than assuming none. In–Zn and In–Ga–Zn oxides read 0.45 to 0.75, and no oxide of Hf or Zr could be checked. Other temperatures are nearly unchecked, and the cold values can be much lower still, as Si₃N₄'s was at 100 K.", "at_300_k_w_per_m_k": 0.792, "along_x_y_and_z_at_300_k_w_per_m_k": [0.772, 0.826, 0.777], "by_temperature_w_per_m_k": {"100 K": 0.379, "150 K": 0.527, "200 K": 0.641, "250 K": 0.728, "300 K": 0.792, "400 K": 0.874, "500 K": 0.922, "600 K": 0.951}}, "dielectric_response": {"method": "Perturbation theory in r²SCAN+rVV10 by our DFT code, on a shifted 2×2×2 mesh, with the ions' part from the harmonic modes at Γ. One soft mode can dominate that part in a cell.", "known_error": "These weren't themselves checked against measurements. In 356 oxide cells both constants were a median 2% above those of a method in VASP, whose static constant erred by about 25% against measured oxides. That one was 1.6 to 1.8 times too high for five of nine films with much La or Zr, and only 0.4 to 0.6 of the four highest measured constants, those of Nb₂O₅, SrTa₂O₆, LaLuO₃ and a bismuth borate.", "electronic_dielectric_constant": 4.32, "static_dielectric_constant": 19.2, "mean_born_charges_e": {"Al": 2.95, "Hf": 5.09, "O": -2.41, "Ta": 5.86}}, "run_times": ["r²SCAN+rVV10 relaxation, perturbation theory with a field and Allen–Feldman sums in our DFT code (98 atoms): 662 s on 16 vCPUs (AMD EPYC)."]}